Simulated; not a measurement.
{"formula": "Na2InCrS4", "space_group": "P2/m", "property": "magnetic ground state among collinear orders", "method": {"name": "r²SCAN", "program": "dft", "known_error": "On insulators without a U in our tests, it told rightly whether a magnet has a net moment or is an antiferromagnet in 124 of 135, missed measured ordered moments by 0.4 μB on average, and gave an order to 9 of 22 that really have none. Its competing phases and elements may have used any of our builds. Put on one zero, their energies agreed within 0.13 meV per atom in nine of ten, but about one magnetic run in fifty ended in another state."}, "notes": ["The moments are spins alone, and a site's is that within a sphere whose radius is about 0.4 of its atom's shortest bond.", "A label such as S1 counts that element's sites, in the structure's order."], "caution": "Some of these results are doubtful; see the notes after them.", "structure": {"cell": {"a": 6.437, "b": 3.703, "c": 6.885, "beta": 108.18}, "sites": [["Na", "1a", 0, 0, 0], ["Na", "1e", 0.5, 0.5, 0], ["In", "1f", 0, 0.5, 0.5], ["Cr", "1g", 0.5, 0, 0.5], ["S", "2m", 0.255, 0, 0.7146], ["S", "2n", 0.2811, 0.5, 0.2946]], "relaxed_in": "r²SCAN", "starting_structure": "a calculated one from the Alexandria database"}, "values": {"magnetic_order": "antiferromagnetic", "kind_of_order_is_decided_in_this_method": true, "net_moment_μB_per_formula_unit": 0.0, "site_moments_μB": {"Cr": [2.84, -2.84], "S1": [0.03, -0.03], "S2": [0.06, -0.06]}, "list_of_orders": [{"order": "the ground state's order (spins opposed in none of the Cr–Cr pairs at 3.70 Å, all at 6.44 Å and all at 6.89 Å)", "energy_meV_per_magnetic_atom": -9.0}, {"order": "spins opposed in none of the Cr–Cr pairs at 3.70 Å, all at 6.44 Å and half at 6.89 Å", "energy_meV_per_magnetic_atom": -8.9}, {"order": "spins opposed in none of the Cr–Cr pairs at 3.70 Å, all at 6.44 Å and none at 6.89 Å", "energy_meV_per_magnetic_atom": -8.7}, {"order": "spins opposed in none of the Cr–Cr pairs at 3.70 Å, none at 6.44 Å and all at 6.89 Å", "energy_meV_per_magnetic_atom": -0.5}, {"order": "parallel spins", "energy_meV_per_magnetic_atom": 0}, {"order": "spins opposed in all of the Cr–Cr pairs at 3.70 Å, all at 6.44 Å and none at 6.89 Å", "energy_meV_per_magnetic_atom": 20}]}, "ground_state": {"method": "r²SCAN", "program": "dft", "energy_above_hull_meV_per_atom": 26}, "notes_on_the_results": {"notes": ["By their coarse meshes of k-points, the list's energies can be several meV off.", "Spins are parallel out to 3.70 Å, and opposed in all of the Cr–Cr pairs at 6.44 Å and in all at 6.89 Å. The spins form alternating (1 0 −1) layers, 5.4 Å apart.", "This is the lowest state found from 11 collinear starts. The list's distances and energies, per Cr, are from rougher runs with fewer k-points, on the structure relaxed from parallel spins. With the full k-points, and relaxed only where that promised a gain, this state lies 8.8 meV per Cr below parallel spins. Relaxing this order promised next to no gain, so its structure is the one to which the parallel start relaxed. The list leaves out further states, from +3.1 up.", "Without a U, the gap in r²SCAN of a compound with moments on an open d shell can be several times too narrow."]}}